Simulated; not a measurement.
{"material": "amorphous Ga₁₄Ge₁₁S₇₅", "nominal_atomic_percent": {"Ga": 14.0, "Ge": 11.0, "S": 75.0}, "how_its_cells_were_made": "A learned potential (a NEP) cooled 6 melts of about 100 atoms (starting temperature 1200 K) at 0.7 K/ps, under 0.3 GPa, and another, PET-MAD, annealed them. VASP, in r²SCAN+rVV10 without spin, then relaxed each glass's atoms and volume at 0 K. The melts were cooled under a load, which was chosen to bring six trial glasses near their measured densities. So fast a quench leaves more disorder than a real glass has, and the composition may really crystallise or unmix.", "cell": "Number 3 of 6. One cell's values scatter about the glass's.", "atoms_in_the_cell": {"Ga": 14, "Ge": 11, "S": 75}, "structure": {"method": "A learned potential's quench, last relaxed in r²SCAN+rVV10 by our DFT code.", "cubic_cell_side_angstrom": 14.064, "positions_angstrom": {"Ga": [[3.61, 9.14, 0.43], [10.88, 8.54, 8.32], [1.44, 6.85, 2.13], [9.39, 13.1, 8.24], [9.79, 9.52, 2.16], [11.94, 10.01, 10.91], [6.17, 2.16, 13.23], [1.92, 0.05, 12.62], [7.73, 13.86, 5.34], [7.5, 3.63, 1.48], [12.69, 12.09, 13.4], [11.38, 8.21, 5.11], [9.96, 11.03, 5.37], [11.17, 0.67, 5.81]], "Ge": [[8.36, 5.08, 13.05], [6.42, 9.23, 2.53], [13.11, 1.22, 12.26], [9.87, 6.78, 11.41], [4.45, 1.32, 11.01], [12.2, 6.63, 2.46], [3.31, 9.14, 3.85], [6.55, 4.63, 4.9], [12.98, 6.24, 7.34], [0.98, 9.5, 13.12], [11.81, 1.3, 9.05]], "S": [[9.63, 8.98, 6.42], [10.83, 6.25, 4.13], [2.85, 1.42, 7.96], [12.11, 7.99, 13.45], [2.52, 11.95, 5.48], [4.63, 3.47, 5.38], [9.39, 3.0, 4.06], [5.41, 9.6, 4.46], [4.3, 9.1, 8.84], [8.88, 11.18, 0.86], [11.37, 10.17, 3.72], [2.83, 13.11, 0.43], [5.86, 0.63, 4.35], [12.95, 4.79, 1.37], [13.9, 13.21, 11.71], [5.33, 7.78, 10.14], [8.36, 7.3, 12.96], [9.78, 8.7, 10.34], [6.51, 6.6, 6.02], [9.55, 4.19, 0.61], [9.6, 0.9, 4.13], [5.29, 1.68, 6.04], [13.37, 8.07, 6.17], [14.03, 9.09, 11.23], [5.82, 11.58, 13.91], [6.3, 4.5, 13.49], [8.26, 8.25, 3.14], [10.67, 13.79, 9.99], [5.28, 10.86, 9.0], [8.0, 11.76, 4.63], [11.07, 12.59, 6.67], [1.96, 6.9, 8.18], [1.33, 5.04, 5.55], [11.3, 0.97, 13.55], [5.48, 6.02, 9.13], [13.58, 4.32, 6.27], [13.96, 10.7, 0.56], [0.99, 1.93, 8.77], [13.39, 0.85, 5.23], [7.81, 0.39, 7.47], [10.98, 2.35, 7.33], [4.04, 2.59, 9.08], [2.04, 9.96, 5.55], [2.85, 10.4, 2.13], [4.82, 13.32, 13.98], [12.53, 2.67, 10.61], [13.77, 8.09, 2.8], [1.52, 12.85, 3.89], [2.6, 5.23, 7.18], [7.05, 1.48, 1.12], [7.02, 10.63, 7.87], [1.95, 7.53, 14.03], [0.87, 2.0, 13.17], [0.23, 6.31, 9.15], [3.91, 2.32, 12.9], [12.29, 10.21, 8.7], [0.79, 4.65, 2.11], [10.95, 6.24, 8.13], [8.42, 3.65, 5.73], [10.76, 7.63, 0.98], [13.62, 13.06, 4.36], [3.16, 13.63, 10.78], [7.15, 6.04, 7.91], [6.65, 1.2, 11.21], [7.01, 11.47, 1.71], [9.09, 4.74, 10.93], [6.52, 5.16, 2.8], [13.92, 0.38, 8.24], [3.19, 6.96, 3.54], [11.85, 6.28, 12.36], [8.46, 11.22, 9.16], [3.02, 10.23, 12.59], [12.09, 13.71, 0.84], [5.61, 8.19, 0.79], [10.89, 11.29, 12.37]]}}, "density": {"method": "The volume that VASP's r²SCAN+rVV10 gave after the learned potential's quench.", "known_error": "It was about 4% under the measured density in 32 chalcogenide glasses and films.", "g_per_cm3": 2.49}, "thermal_conductivity": {"method": "Calculated by the harmonic theory of Allen and Feldman, in r²SCAN+rVV10 without spin, by our plane-wave PAW DFT code. That relaxed the cell's atoms again at its volume, to 0.003 eV/Å, and found its force constants by perturbation theory, at 420 eV and Γ. They were interpolated to 4×4×4 wavevectors. The long-ranged forces of the Born charges are left out in this cell, where the filled and empty levels at that k-point, which may be a defect's, lie within 0.5 eV, and the levels there are smeared by 0.05 eV. A mode's diffusivity sums its couplings to the others by the heat flux, and we gave that sum's delta function a Gaussian's standard deviation of 0.6 meV, which is four spacings of the lower half of the modes. The modes have Bose–Einstein statistics, and the structure is frozen at every temperature. Anharmonicity, the long free paths of sound waves, any electrons' heat and a film's interfaces are left out.", "known_error": "It usually reads low, and it failed its check on changes. For about 35 chalcogenide glasses and films at room temperature, it gave a median of about 0.75 of the measured value, and 0.6 to 1.15 for eight in ten. Most bulk selenides read about 0.7, as did Ge₂Sb₂Te₅, the best-measured film, while one laboratory's films and two Te-rich glasses mostly read high. It followed the changes among bulk Ge–Ga–Se glasses, but among like tellurides it did worse than assuming none. Other temperatures are unchecked, and many such glasses soften or crystallise below 600 K.", "at_300_k_w_per_m_k": 0.17, "along_x_y_and_z_at_300_k_w_per_m_k": [0.206, 0.141, 0.161], "by_temperature_w_per_m_k": {"100 K": 0.143, "150 K": 0.157, "200 K": 0.164, "250 K": 0.167, "300 K": 0.17, "400 K": 0.172, "500 K": 0.173, "600 K": 0.174}}, "run_times": ["r²SCAN+rVV10 relaxation, perturbation theory and Allen–Feldman sums in our DFT code (100 atoms): 1,767 s on 16 vCPUs (AMD EPYC)."]}